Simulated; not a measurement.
{"material": "amorphous SiO₂/largely crystalline HfO₂ with an oxide layer of 75% Al and 25% Nb", "family": "dipole layers between amorphous silica and largely crystalline hafnia", "design": {"dopant": "Nb", "codopant": "Al", "share": 75}, "added_cations_1e14_per_cm2": {"Al": 5.44, "Nb": 1.81}, "method": "Learned potentials made this structure. NEP89 quenched the two films, and PET-MAD relaxed them, and then, with every mass set to 25 u, melted the middle of the stack at 5000 K, held it at 3200 K for 4.5 ps, cooled it to 1400 K in 9 ps and then to 100 K, and relaxed it. r²SCAN at 500 eV (PAW, Γ point, dipole correction) then relaxed it for up to 12 steps, towards 0.12 eV/Å. Atoms tagged 0 stayed where the potentials put them, and those tagged 2 moved as one body. The undoped stacks' and crystalline oxides' values were calculated beforehand in the DFT code, with the same PAW files. A threshold shift is the vacuum step of a blank, which is the same stack with a layer of HfO₂, less this stack's.", "check_against_measurements": "This method missed its check: for six elements, differences between mean shifts were 0.32 V off, where 0.25 was allowed and predicting no change gives 0.44. That supports a large change's direction, and not its size. The other quantities are unchecked. Measured with Al alone, in other stacks: +40 mV for each 10¹⁴/cm² (Suarez-Segovia et al., IEEE Electron Device Letters), and +0.12 V for 0.56 nm of its oxide (Zheng et al., IEEE Transactions on Electron Devices, 2022). No measured shift was compared for Nb.", "limits": "There is no silicon channel, gate metal or fixed charge, and the layer was put at the interface by hand. The potentials have no explicit long-range electrostatics. PET-MAD's energies favour large dipoles more than r²SCAN's do, so it probably exaggerates differences between layers. The slab's free faces can set its gap. The melt's height is fixed by an assumed volume for each oxide, which the added thickness mostly repeats.", "note": "This is one small glass. Its step scatters from glass to glass by 0.6 to 1.2 V, depending on the layer, so only the mean of many is a prediction. A state's shares are as the DFT code divides it among the atoms, and another division would give other shares.", "zero_of_the_shifts": "The blank only adds HfO₂ to HfO₂, which should shift nothing, yet its vacuum step lies 0.26 ± 0.05 V from that of the stack with no layer, for an unknown cause. So the zero of these shifts is unsure by about that much, and those from the blank were mostly more negative than the measured ones.", "threshold_shift_of_all_cells_V": {"mean": 0.291, "standard_error": 0.074, "cells": 128, "mean_from_the_stack_with_no_layer": 0.556}, "r2SCAN": {"vacuum_step_hafnia_less_silica_eV": -1.461, "slab_gap_eV": 3.854, "highest_filled_state_shares": {"O": 0.93, "Si": 0.0, "Hf": 0.04, "Al": 0.0, "Nb": 0.02}, "lowest_empty_state_shares": {"O": 0.36, "Si": 0.02, "Hf": 0.07, "Al": 0.01, "Nb": 0.55}, "threshold_shift_V": 0.454, "largest_force_left_eV_per_angstrom": 0.056, "dopants": {"Al": {"effective_coordination_number": 4.39, "oxygen_bond_angstrom": 1.802, "share_of_its_oxygens_on_Si": 0.38, "share_of_its_oxygens_on_Hf": 0.48}, "Nb": {"effective_coordination_number": 4.57, "oxygen_bond_angstrom": 1.926, "share_of_its_oxygens_on_Si": 0.4, "share_of_its_oxygens_on_Hf": 0.3}}, "Si_O_Si_bridges": 42, "oxygens_on_one_Si": 13, "O_O_bonds": 0}, "structure_from_the_learned_potentials": {"cell_angstrom": [10.5, 10.5, 29.0], "elements": "O Si O Si O O O O O O Si O Si O O O O Si O Si O O O Si O O Si O O O O Si Si Si O O Si O Si O O O O O O O Si Si Si O Si O Si Si O Si O O O O Si O Si Si O O O O O O Si O O Hf O O Hf Hf Hf Hf O Hf O O Hf O Hf Hf Hf Hf O Hf O O O Hf O O Hf Hf O O O O O O O O O O O Hf Hf O O O O O Hf O Hf Hf O Hf Hf O O O Hf O O O O O O O Hf O O O O O O O O Al O O O O O O Al O O Al Al O Al O O O Al Nb O Nb", "tags": "0111001110100100101001000110011000001110001100011101000001111011111110112112122221121222211112211221122221221212112122212112111222211211111212111111111111111111111111", "positions_angstrom": [[3.092, 1.121, 7.739], [9.868, 8.341, 11.857], [5.43, 5.99, 9.766], [5.836, 8.864, 11.038], [2.183, 6.984, 5.948], [3.866, 6.94, 7.989], [1.75, 2.521, 9.522], [10.285, 7.366, 10.62], [2.696, 10.089, 12.342], [9.058, 6.115, 8.657], [3.262, 10.184, 10.82], [5.565, 9.463, 7.581], [1.804, 0.98, 8.705], [0.384, 4.794, 9.999], [3.583, 2.873, 5.925], [0.832, 9.074, 6.587], [9.057, 1.925, 10.551], [8.568, 6.41, 7.147], [2.027, 10.284, 9.766], [7.041, 9.083, 8.143], [3.903, 4.361, 8.222], [4.147, 3.797, 13.962], [1.005, 6.893, 8.26], [4.42, 4.039, 6.708], [9.868, 6.897, 6.258], [5.819, 8.062, 12.511], [5.696, 1.26, 10.958], [9.535, 0.22, 5.579], [8.294, 2.97, 8.208], [1.118, 10.292, 14.503], [4.127, 1.058, 10.621], [8.001, 0.454, 6.111], [0.483, 0.132, 6.313], [3.167, 1.306, 6.134], [6.786, 10.088, 5.373], [8.024, 4.979, 6.524], [1.794, 3.992, 10.293], [6.205, 5.326, 14.191], [5.462, 4.064, 15.015], [7.524, 7.674, 7.389], [7.779, 2.079, 5.933], [0.487, 0.898, 7.76], [6.836, 8.712, 9.746], [4.87, 5.146, 16.196], [7.997, 10.326, 7.641], [5.934, 3.531, 6.915], [3.774, 6.914, 6.344], [7.829, 2.596, 9.701], [1.75, 0.63, 13.22], [4.26, 8.917, 10.568], [7.532, 3.424, 6.857], [4.864, 4.558, 11.658], [3.947, 5.738, 9.095], [5.308, 9.598, 5.984], [4.627, 8.132, 5.633], [0.841, 7.464, 6.736], [4.285, 0.281, 5.567], [6.588, 1.52, 9.634], [6.173, 10.34, 11.632], [9.627, 9.866, 11.299], [9.56, 0.932, 11.772], [4.343, 5.45, 5.88], [10.479, 6.287, 9.423], [6.194, 5.07, 10.9], [8.712, 6.234, 14.831], [3.128, 5.964, 13.264], [0.587, 1.253, 12.269], [2.737, 5.385, 10.072], [8.582, 1.202, 13.013], [1.712, 0.873, 5.502], [3.566, 4.553, 12.582], [7.147, 3.961, 10.232], [3.683, 3.016, 21.62], [6.302, 8.472, 17.345], [7.429, 4.399, 16.784], [8.883, 8.263, 23.574], [1.129, 8.009, 17.648], [10.18, 3.011, 23.203], [2.269, 8.264, 22.102], [4.932, 3.012, 23.204], [6.404, 10.012, 21.812], [5.368, 9.142, 14.254], [4.634, 2.608, 15.897], [8.932, 6.511, 21.617], [9.086, 9.949, 19.473], [8.883, 1.265, 23.574], [10.18, 6.511, 23.202], [10.181, 10.011, 23.203], [7.517, 1.262, 22.099], [3.23, 6.252, 15.198], [2.657, 8.182, 19.881], [3.214, 2.993, 19.507], [5.15, 6.985, 18.282], [8.932, 10.011, 21.617], [3.634, 8.265, 23.578], [6.19, 5.236, 18.094], [6.026, 0.587, 14.221], [3.634, 4.768, 23.578], [2.268, 4.765, 22.103], [3.527, 6.352, 19.472], [2.279, 9.62, 17.727], [0.824, 4.762, 23.625], [3.634, 1.265, 23.577], [8.883, 4.764, 23.575], [1.155, 6.514, 21.814], [2.328, 6.289, 17.783], [8.934, 3.012, 21.616], [6.077, 8.261, 23.622], [2.336, 1.194, 20.029], [6.405, 3.011, 21.814], [9.351, 1.483, 15.836], [4.931, 10.011, 23.204], [6.359, 0.753, 18.613], [7.807, 8.261, 19.994], [6.076, 1.262, 23.625], [6.712, 8.058, 15.152], [1.154, 3.012, 21.815], [1.155, 10.014, 21.814], [7.518, 4.762, 22.099], [7.733, 1.036, 19.947], [2.267, 1.263, 22.103], [8.842, 6.685, 19.442], [10.448, 9.059, 16.278], [7.517, 8.262, 22.099], [3.373, 10.095, 19.342], [2.37, 4.852, 20.086], [4.662, 4.484, 19.106], [3.683, 10.013, 21.619], [4.931, 6.511, 23.203], [6.404, 6.512, 21.812], [3.683, 6.515, 21.618], [7.53, 5.156, 19.68], [6.886, 2.953, 14.764], [0.825, 8.262, 23.626], [1.708, 3.266, 18.28], [5.285, 9.512, 18.919], [1.005, 4.581, 17.123], [5.447, 10.112, 16.402], [10.099, 6.096, 17.747], [0.825, 1.261, 23.627], [7.677, 6.83, 17.569], [6.076, 4.761, 23.625], [4.544, 1.523, 18.885], [10.293, 8.274, 19.187], [2.729, 1.716, 13.808], [8.764, 5.632, 16.493], [2.221, 4.379, 15.577], [6.061, 2.327, 12.077], [7.217, 5.846, 11.868], [8.492, 7.929, 12.62], [6.994, 1.816, 17.045], [1.703, 1.801, 16.213], [5.788, 1.282, 15.821], [1.46, 7.218, 15.593], [9.734, 4.028, 16.304], [7.021, 1.773, 13.373], [8.253, 2.89, 16.184], [3.958, 8.103, 15.064], [0.693, 8.552, 14.68], [7.732, 9.75, 17.933], [2.319, 3.773, 11.854], [0.453, 8.19, 13.03], [2.936, 2.73, 15.191], [7.387, 6.704, 13.592], [10.319, 0.49, 18.278], [0.328, 0.604, 16.448]]}, "structure_after_r2SCAN": {"cell_angstrom": [10.5, 10.5, 29.0], "elements": "O Si O Si O O O O O O Si O Si O O O O Si O Si O O O Si O O Si O O O O Si Si Si O O Si O Si O O O O O O O Si Si Si O Si O Si Si O Si O O O O Si O Si Si O O O O O O Si O O Hf O O Hf Hf Hf Hf O Hf O O Hf O Hf Hf Hf Hf O Hf O O O Hf O O Hf Hf O O O O O O O O O O O Hf Hf O O O O O Hf O Hf Hf O Hf Hf O O O Hf O O O O O O O Hf O O O O O O O O Al O O O O O O Al O O Al Al O Al O O O Al Nb O Nb", "tags": "0111001110100100101001000110011000001110001100011101000001111011111110112112122221121222211112211221122221221212112122212112111222211211111212111111111111111111111111", "positions_angstrom": [[3.092, 1.121, 7.739], [9.743, 8.276, 11.782], [5.416, 5.996, 9.763], [5.788, 8.864, 10.976], [2.183, 6.984, 5.948], [3.866, 6.94, 7.989], [1.75, 2.509, 9.522], [10.239, 7.307, 10.593], [2.626, 9.958, 12.314], [9.058, 6.115, 8.657], [3.189, 10.121, 10.788], [5.565, 9.463, 7.581], [1.804, 0.98, 8.705], [0.371, 4.764, 9.951], [3.583, 2.873, 5.925], [0.832, 9.074, 6.587], [8.913, 1.846, 10.534], [8.568, 6.41, 7.147], [1.959, 10.247, 9.737], [7.041, 9.083, 8.143], [3.903, 4.361, 8.222], [4.054, 3.665, 13.881], [1.005, 6.893, 8.26], [4.42, 4.039, 6.708], [9.868, 6.897, 6.258], [5.679, 8.104, 12.463], [5.59, 1.262, 10.807], [9.535, 0.22, 5.579], [8.294, 2.97, 8.208], [1.008, 10.139, 14.473], [4.011, 1.02, 10.595], [8.001, 0.454, 6.111], [0.483, 0.132, 6.313], [3.167, 1.306, 6.134], [6.786, 10.088, 5.373], [8.024, 4.979, 6.524], [1.777, 3.988, 10.272], [6.161, 5.192, 14.197], [5.354, 3.921, 14.933], [7.524, 7.674, 7.389], [7.779, 2.079, 5.933], [0.487, 0.898, 7.76], [6.819, 8.65, 9.721], [4.663, 4.953, 16.112], [7.997, 10.326, 7.641], [5.934, 3.531, 6.915], [3.774, 6.914, 6.344], [7.744, 2.583, 9.662], [1.619, 0.475, 13.179], [4.22, 8.903, 10.481], [7.532, 3.424, 6.857], [4.794, 4.562, 11.639], [3.947, 5.738, 9.095], [5.308, 9.598, 5.984], [4.627, 8.132, 5.633], [0.841, 7.464, 6.736], [4.285, 0.281, 5.567], [6.439, 1.594, 9.474], [6.178, 10.37, 11.43], [9.473, 9.772, 11.176], [9.429, 0.812, 11.711], [4.343, 5.45, 5.88], [10.479, 6.261, 9.396], [6.138, 5.044, 10.885], [8.609, 6.178, 14.766], [3.114, 5.928, 13.344], [0.465, 1.086, 12.214], [2.723, 5.381, 10.056], [8.46, 1.032, 12.967], [1.712, 0.873, 5.502], [3.509, 4.532, 12.581], [7.109, 3.959, 10.216], [3.158, 2.713, 21.386], [5.772, 8.087, 17.136], [7.107, 4.108, 16.619], [8.358, 7.96, 23.341], [0.735, 7.772, 17.548], [9.655, 2.708, 22.969], [1.744, 7.961, 21.868], [4.407, 2.709, 22.97], [5.879, 9.709, 21.578], [5.085, 8.99, 14.268], [4.472, 2.462, 15.82], [8.407, 6.208, 21.383], [8.566, 9.688, 19.227], [8.358, 0.962, 23.34], [9.655, 6.208, 22.968], [9.656, 9.708, 22.97], [6.992, 0.959, 21.865], [3.004, 6.056, 15.305], [2.131, 7.871, 19.567], [2.708, 2.686, 19.284], [4.804, 6.617, 18.27], [8.407, 9.708, 21.383], [3.109, 7.962, 23.344], [5.806, 4.868, 17.98], [5.8, 0.362, 13.998], [3.109, 4.465, 23.345], [1.743, 4.462, 21.869], [3.107, 6.036, 19.279], [1.789, 9.484, 17.533], [0.299, 4.459, 23.391], [3.109, 0.962, 23.343], [8.359, 4.46, 23.342], [0.63, 6.211, 21.58], [1.972, 6.013, 17.55], [8.409, 2.709, 21.382], [5.552, 7.958, 23.389], [1.835, 0.908, 19.812], [5.88, 2.708, 21.58], [9.238, 1.287, 15.767], [4.406, 9.708, 22.97], [5.87, 0.423, 18.274], [7.303, 7.945, 19.782], [5.551, 0.958, 23.392], [6.591, 8.022, 14.988], [0.63, 2.709, 21.582], [0.63, 9.711, 21.581], [6.993, 4.459, 21.865], [7.16, 0.698, 19.709], [1.742, 0.96, 21.869], [8.396, 6.424, 19.25], [10.127, 8.875, 16.149], [6.992, 7.959, 21.866], [2.919, 9.838, 19.15], [1.911, 4.564, 19.862], [4.193, 4.132, 18.884], [3.158, 9.71, 21.385], [4.406, 6.208, 22.969], [5.879, 6.208, 21.578], [3.158, 6.212, 21.385], [7.122, 4.824, 19.538], [6.677, 2.668, 14.625], [0.301, 7.959, 23.393], [1.089, 3.005, 18.176], [4.758, 9.18, 18.615], [0.626, 4.328, 16.94], [5.147, 10.048, 16.212], [9.734, 5.842, 17.584], [0.301, 0.958, 23.393], [7.24, 6.515, 17.389], [5.551, 4.458, 23.391], [4.06, 1.198, 18.697], [9.803, 8.008, 19.005], [2.584, 1.588, 13.737], [8.399, 5.399, 16.334], [2.02, 4.173, 15.506], [5.969, 2.299, 11.95], [7.133, 5.825, 11.86], [8.379, 7.879, 12.575], [6.796, 1.546, 16.888], [1.591, 1.575, 16.186], [5.63, 1.166, 15.573], [1.314, 7.174, 15.472], [9.406, 3.837, 16.036], [6.852, 1.53, 13.186], [8.031, 2.617, 16.036], [4.129, 7.75, 15.594], [0.451, 8.442, 14.601], [7.244, 9.402, 17.714], [2.247, 3.791, 11.846], [0.343, 8.158, 12.934], [2.774, 2.548, 15.149], [7.275, 6.674, 13.569], [9.915, 0.234, 18.19], [0.175, 0.383, 16.438]]}, "run_times": ["melt and quench of 2 cells with the learned potential PET-MAD, 64 runs (166 atoms): 2,433 to 7,485 s each on 4 vCPUs (AMD EPYC, Intel Xeon).", "r²SCAN relaxation, 128 runs (166 atoms): 93 to 1,123 s each on 16 vCPUs (AMD EPYC, Intel Xeon).", "HSE06 single point, 4 runs (166 atoms): 483 to 681 s each on 16 vCPUs (AMD EPYC)."]}